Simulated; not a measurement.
{"formula": "LaPt4Zn2Al", "space_group": "R-3m", "property": "relaxed structure and formation energy", "method": {"name": "r²SCAN", "program": "our DFT code", "known_error": "On alloys and other crystals with few anions or none in our tests, it missed measured formation enthalpies by 0.05 eV per atom and volumes by 1.5% on average. Its competing phases and elements may have used any of our builds. Put on one zero, their energies agreed within 0.13 meV per atom in nine of ten, but about one magnetic run in fifty ended in another state."}, "notes": ["A learned potential took the relaxation's first steps, and DFT finished it. No distortion of lower symmetry was looked for, except any that an order of spins or orbitals brings, so the crystal may be unstable against one.", "The values with spin–orbit coupling rest on a further run, with no atom moved. All the others leave it out. In our tests on six compounds, our DFT code and VASP differed by 0.01 eV per atom on average in the coupling's effect on the formation energy.", "The hull is built from a list of measured and predicted phases of these elements, in the same method. Most of those were relaxed by a learned potential and then loosely by DFT, which in a few left the potential's cell as it was.", "In our tests the cohesive energies of 22 transition metals missed by 0.4 eV per atom on average, and a compound carries its elements' errors in proportion.", "The states at the Fermi level are averaged over about 0.1 eV.", "A label such as Pt1 counts that element's sites, in the structure's order.", "The formation energy is relative to double hcp La, fcc Pt, hcp Zn and fcc Al.", "Our list of phases has no other structure of this formula, so none was compared."], "structure": {"cell": {"a": 4.294, "c": 26.279}, "sites": [["La", "3a", 0, 0, 0], ["Pt", "6c", 0, 0, 0.1351], ["Pt", "6c", 0, 0, 0.4055], ["Zn", "6c", 0, 0, 0.2401], ["Al", "3b", 0, 0, 0.5]], "relaxed_in": "r²SCAN", "before_relaxation": {"source": "a calculated one from the Alexandria database", "space_group": "R-3m", "cell": {"a": 4.346, "c": 26.16}, "sites": [["La", "3a", 0, 0, 0], ["Pt", "6c", 0, 0, 0.1348], ["Pt", "6c", 0, 0, 0.4044], ["Zn", "6c", 0, 0, 0.2412], ["Al", "3b", 0, 0, 0.5]]}}, "values": {"formation_energy_eV_per_atom": -0.901, "energy_above_hull_meV_per_atom": 72, "cohesive_energy_eV_per_atom": 5.05, "band_gap_eV": 0.0, "states_at_fermi_level_per_eV_per_atom": 0.39, "unenhanced_sommerfeld_coefficient_mJ_per_K2_per_mol_of_atoms": 0.92, "density_g_per_cm3": 12.78, "volume_Å3_per_atom": 17.49, "magnetic_order": "none", "formation_energy_with_spin_orbit_eV_per_atom": -0.868, "band_gap_with_spin_orbit_eV": 0.0, "states_at_fermi_level_with_spin_orbit_per_eV_per_atom": 0.45, "dimensions_of_bonding": 3, "is_polar": false, "nearest_neighbours_Å": {"Pt–Al": 2.48, "Pt–Zn": 2.54, "La–Pt": 3.12}, "neighbours": {"La": "8 Pt (6 at 3.12 and 2 at 3.55 Å) and 6 Zn at 3.49 Å", "Pt1": "3 Al at 2.61 Å, 4 Zn (3 at 2.71 and 1 at 2.76 Å), 6 Pt at 2.98 Å and 1 La at 3.55 Å", "Pt2": "1 Al at 2.48 Å, 3 Zn at 2.54 Å, 3 Pt at 2.98 Å and 3 La at 3.12 Å", "Zn": "7 Pt (3 at 2.54, 3 at 2.71 and 1 at 2.76 Å), 3 Al at 3.14 Å and 3 La at 3.49 Å", "Al": "8 Pt (2 at 2.48 and 6 at 2.61 Å) [cube]"}, "lowest_mixture_of_other_formulas": [{"formula": "LaPt3Zn2", "space_group": "P6/mmm", "share_of_atoms": 0.75, "formation_energy_eV_per_atom": -0.927, "structure_is_by_analogy": true}, {"formula": "PtAl", "space_group": "P2_13", "share_of_atoms": 0.25, "formation_energy_eV_per_atom": -1.11, "structure_is_from": "the Materials Project"}], "energy_above_that_mixture_meV_per_atom": 72}, "notes_on_the_results": {"notes": ["No lower state came from starting with parallel spins."]}, "run_times": {"relaxation_and_ground_state": ["The learned potential PET-MAD, first guess at the structure, which DFT may not use (8 atoms): 8 s on 4 vCPUs (AMD EPYC).", "Our DFT code, r²SCAN single point, 5 runs (8 atoms): from 5 s (256 k-points, light settings) to 13 s (722 k-points) on 4 vCPUs (AMD EPYC), summing to 42 s.", "Our DFT code, r²SCAN relaxation (8 atoms, 338 k-points, 5 steps): 8 s on 16 vCPUs (AMD EPYC).", "Our DFT code, r²SCAN single point with band energies (8 atoms, 392 k-points, bands at 156 k-points): 16 s on 16 vCPUs (AMD EPYC).", "Our DFT code, r²SCAN single point with density of states (8 atoms, 196 k-points, 1,568-point k-mesh for the density of states): 12 s on 4 vCPUs (AMD EPYC).", "Our DFT code, r²SCAN+SOC single point with density of states (8 atoms, 196 k-points, 1,568-point k-mesh for the density of states): 23 s on 16 vCPUs (AMD EPYC).", "Together these used 17 vCPU-minutes."]}}